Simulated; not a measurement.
{"formula": "ThOTe", "space_group": "P4/nmm", "property": "the band gap in LAK, TASK, mTASK or HLE17, semilocal stand-ins for a hybrid", "method": {"name": "a meta-GGA made for gaps, starting from the crystal as relaxed in r²SCAN", "program": "VASP 6.6.1", "settings": {"functional": "mTASK"}, "run_in": "mTASK", "in_general": "Each meta-GGA is self-consistent on the ground state's structure and magnetic order, without spin–orbit coupling. Against measured gaps, our mean signed errors for s–p semiconductors and for insulators over 4.5 eV were: TASK +0.1 and −0.5 eV, mTASK +0.4 and +0.5, LAK −0.2 and −2.4, HLE17 −0.3 and −1.7, and r²SCAN −0.6 and −2.5. All were low for oxides with empty d shells, and TASK averaged −0.7 in oxides and fluorides. VASP gives the levels, and our own scripts find the band edges. Any check in GPAW calls Libxc through a wrapper of our own for LAK and HLE17, and makes some of its PAW files afresh."}, "structure": {"origin_choice": 2, "cell": {"a": 4.041, "c": 8.969}, "sites": [["Th", "2c", 0.25, 0.25, 0.1466], ["O", "2a", 0.75, 0.25, 0], ["Te", "2c", 0.25, 0.25, 0.6724]], "relaxed_in": "r²SCAN", "starting_structure": "a measured one from the Crystallography Open Database"}, "values": {"band_gap_in_mTASK_in_eV": 1.59, "excess_of_the_least_direct_gap_over_the_band_gap_in_mTASK_in_eV": 0}, "notes_on_the_results": {"notes": ["Band gap in mTASK, by VASP, on the structure that r²SCAN gave: 1.59 eV, direct, at Γ.", "Band gap in r²SCAN itself, by our DFT code in the ground state: 1.10 eV, direct, at Γ."]}, "run_times": {"this_calculation": ["VASP, mTASK ground state and band-edge search (6 atoms, 64 k-points): 74 s on 16 vCPUs (Intel Xeon)."]}}